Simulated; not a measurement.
{"formula": "CaRuF6", "space_group": "C2/m", "property": "band gap", "method": {"name": "HSE06, without phonons or spin–orbit coupling", "program": "dft", "known_error": "In our one test on a magnet of a 4d or 5d metal HSE06's gap was about 2 eV wider than the measured one, and in 44 magnetic insulators of 3d metals it missed by 0.7 eV on average."}, "notes": ["Whether the gap is direct is judged in the zone of the magnetic cell, which is twice as large as the crystal's primitive cell and folds its bands.", "Excitations within a partly filled d shell can absorb light far below this gap.", "The remaining notes are on the crystal's structure and ground state.", "r²SCAN+rVV10 can choose the wrong magnetic order, or give one to a crystal that really has none."], "caution": "The crystal's structure or ground state is in some doubt; see the notes after the results.", "structure": {"cell": {"a": 5.434, "b": 7.711, "c": 5.111, "beta": 100.85}, "sites": [["Ca", "2a", 0, 0, 0], ["Ru", "2d", 0, 0.5, 0.5], ["F", "4i", 0.2241, 0, 0.6726], ["F", "8j", 0.1718, 0.3359, 0.7616]], "relaxed_in": "r²SCAN+rVV10", "starting_structure": "a calculated one from the Alexandria database"}, "values": {"band_gap_eV": 2.63, "gap_type": "indirect, but nearly direct", "least_direct_gap_eV": 2.65}, "ground_state": {"method": "r²SCAN+rVV10", "program": "dft", "energy_above_hull_meV_per_atom": 23, "band_gap_eV": 0.77, "magnetic_order": "antiferromagnetic"}, "notes_on_the_results": {"notes": ["The remaining notes are on the crystal's structure and ground state.", "The crystal lies 23 meV per atom above another structure of this formula, one built by analogy in space group R-3.", "The ground state leaves out spin–orbit coupling, which is strong on Ru, and can change or remove the moments, and with them the order and any gap."]}, "run_times": {"this_property": ["HSE06 single point with band energies (16 atoms, 40 k-points, bands at 5 k-points, spin-polarised): 40 s on 16 vCPUs (AMD EPYC)."]}}